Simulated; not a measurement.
{"material": "WSe₂ on PbI₂", "family": "stacked monolayers of unlike semiconductors", "design": {"first": "PbI2", "second": "WSe2"}, "what": "The band offsets of one monolayer on another. The barrier for an electron is the second sheet's conduction edge less the first's, and for a hole the first's valence edge less the second's. Where a sheet's two faces are of different elements, the one named last faces the other sheet. A polar sheet's free structure may be given either way up. No sheet's stability was tested. Structures are Cartesian, in Å.", "method": "The programs are VASP 6.6.1 (our patched build r9) and our DFT code, both without spin polarisation. Each free sheet is relaxed in r²SCAN+rVV10 in VASP, within its structure type, after a rough relaxation in PBEsol. Its band edges against the vacuum are from HSE06 in VASP, plus a shift by spin–orbit coupling. Its r²SCAN edges, which are given for comparison, are also VASP's, without the coupling. For PbI₂, the spin–orbit shift is the difference between HSE06's bands with and without the coupling, in our DFT code. That sheet's bands are then interpolated onto a finer k-mesh, with the help of r²SCAN's bands with the coupling, also from our DFT code. For WSe₂, the spin–orbit shift is from r²SCAN in VASP. A slightly strained common cell gives the spacing, the binding and the dipole that joining makes, which is added to the offsets. The stack is relaxed in r²SCAN+rVV10 in VASP, with no dipole correction, and then in our DFT code, with a dipole correction, to forces of 0.03 eV/Å. Its binding and dipole are from single points in r²SCAN+rVV10 in our DFT code, with a dipole correction and without spin–orbit coupling. The common cell stands for a twisted or incommensurate stack, on which the spacing and binding depend. The sheets' mixing of states and screening of each other are left out, as are excitons, and an alloy is one ordered cell. The check against measurements used only VASP, with spin–orbit shifts from r²SCAN, so the steps in our DFT code are untested against measurement.", "check_against_measurements": {"summary": "No barrier for electrons was scored against a measurement in this family. Five between dichalcogenides of Mo, W or Pt were missed by 0.07 eV on average (Baranowski 2017, Li 2021, Catanzaro 2023, Zhao 2024, Zhang 2025). The one that was found for another sheet, from MoS₂ into BN, is converted from two measurements for holes that disagree (Xing 2020, Huberich 2026), and the calculation is 1.3 eV under their mean. The barrier for holes failed its check, mostly through doubtful measurements that it missed by up to 2.8 eV, as from WSe₂ into SnS₂ (Zribi 2019). It was 0.4 to 0.5 eV too small into BN from three dichalcogenides (Ulstrup 2019, Sushko 2020, Magorrian 2022), and 0.4 too large from MoSe₂ into PbI₂ (Xiao 2020). From WS₂ into GaS it is 0.97 eV, against 0.58 for stoichiometric GaS and 0.92 for a sulphur-poor film (Lu 2021). The least change below is a guess from those misses. No binding energy was checked.", "properties": {"barrier for electrons": {"bar": "unchecked", "least_change_taken_as_resolved": "0.6 eV"}}, "failed": {"barrier for holes": "an error in a change of 1.12 eV, against a bar of 0.35 and 1.07 for predicting no change, mostly through three doubtful measurements among nine"}}, "first": {"name": "PbI2", "formula": "PbI2", "structure_type": "octahedra, like CdI₂", "edges_against_the_facing_vacuum_eV": {"r2SCAN": {"valence": -6.648, "conduction": -3.652}, "HSE06": {"valence": -6.923, "conduction": -3.611}, "HSE06_with_spin_orbit_shift": {"valence": -6.747, "conduction": -4.297}}, "edges_in_this_cell's_zone": ["0.29 Å⁻¹ from Γ", "Γ"], "gap_eV": 2.45, "least_direct_gap_eV": 2.702, "vacuum_rise_from_far_to_facing_side_eV": 0.0, "before_relaxing": {"symbols": ["I", "Pb", "I"], "cell": [[4.4902, 0.0, 0.0], [-2.2451, 3.888627, 0.0], [0.0, 0.0, 17.543427]], "positions": [[0.0, 2.592418, 7.0], [0.0, 0.0, 8.771713], [2.2451, 1.296209, 10.543427]]}, "relaxed": {"symbols": ["I", "Pb", "I"], "cell": [[4.564774, 0.0, 0.0], [-2.282387, 3.95321, 0.0], [0.0, 0.0, 17.767776]], "positions": [[-0.0, 2.635473, 7.0], [-0.0, 0.0, 8.883888], [2.282387, 1.317737, 10.767776]]}}, "second": {"name": "WSe2", "formula": "WSe2", "structure_type": "trigonal prisms, like MoS₂", "edges_against_the_facing_vacuum_eV": {"r2SCAN": {"valence": -5.308, "conduction": -3.622}, "HSE06": {"valence": -5.493, "conduction": -3.472}, "HSE06_with_spin_orbit_shift": {"valence": -5.248, "conduction": -3.527}}, "edges_in_this_cell's_zone": ["K", "K"], "gap_eV": 1.72, "least_direct_gap_eV": 1.72, "vacuum_rise_from_far_to_facing_side_eV": -0.0, "before_relaxing": {"symbols": ["Se", "W", "Se"], "cell": [[3.3667, 0.0, 0.0], [-1.68335, 2.915648, 0.0], [0.0, 0.0, 17.362545]], "positions": [[-0.0, 1.943765, 7.0], [0.0, 0.0, 8.681272], [-0.0, 1.943765, 10.362545]]}, "relaxed": {"symbols": ["Se", "W", "Se"], "cell": [[3.304491, 0.0, 0.0], [-1.652245, 2.861773, 0.0], [0.0, 0.0, 17.333978]], "positions": [[-0.0, 1.907849, 7.0], [-0.0, 0.0, 8.666989], [-0.0, 1.907849, 10.333978]]}}, "alignment": "type II, with electrons in PbI₂ and holes in WSe₂, 0.91 eV apart", "barriers_from_first_into_second_eV": {"electron": 0.814, "hole": -1.543}, "stack": {"principal_strains": [[-0.0067, -0.0067], [0.0069, 0.0069]], "spacing_A": 3.628, "rigid_binding_meV_per_A2": 12.01, "rise_of_second_sheet_by_the_dipole_eV": 0.044, "before_relaxing": {"symbols": ["I", "Pb", "I", "I", "Pb", "I", "I", "Pb", "I", "I", "Pb", "I", "I", "Pb", "I", "I", "Pb", "I", "I", "Pb", "I", "Se", "W", "Se", "Se", "W", "Se", "Se", "W", "Se", "Se", "W", "Se", "Se", "W", "Se", "Se", "W", "Se", "Se", "W", "Se", "Se", "W", "Se", "Se", "W", "Se", "Se", "W", "Se", "Se", "W", "Se", "Se", "W", "Se", "Se", "W", "Se"], "cell": [[11.99616, 0.0, 0.0], [-5.99808, 10.388979, 0.0], [0.0, 0.0, 24.575754]], "positions": [[5.141212, 0.989427, 7.0], [7.711817, 1.48414, 8.883888], [5.99808, 3.462993, 10.767776], [4.284344, 5.441846, 7.0], [6.854949, 5.936559, 8.883888], [5.141212, 7.915413, 10.767776], [0.856869, 2.473567, 7.0], [3.427474, 2.96828, 8.883888], [1.713737, 4.947133, 10.767776], [3.427475, 9.894266, 7.0], [0.0, 0.0, 8.883888], [10.282423, 1.978853, 10.767776], [1e-06, 6.925986, 7.0], [2.570606, 7.420699, 8.883888], [0.856869, 9.399552, 10.767776], [8.568686, 3.957706, 7.0], [-0.856868, 4.45242, 8.883888], [-2.570606, 6.431273, 10.767776], [-4.284342, 8.410126, 7.0], [-1.713737, 8.904839, 8.883888], [2.570605, 0.494713, 10.767776], [6.769471, 5.497681, 17.575754], [7.230862, 7.36237, 15.908765], [6.769471, 5.497681, 14.241776], [7.692253, 2.301072, 17.575754], [8.153643, 4.165761, 15.908765], [7.692253, 2.301072, 14.241776], [2.616955, 9.493442, 17.575754], [9.076425, 0.969152, 15.908765], [2.616955, 9.493442, 14.241776], [3.539736, 6.296833, 17.575754], [4.001127, 8.161522, 15.908765], [3.539736, 6.296833, 14.241776], [4.462517, 3.100224, 17.575754], [4.923908, 4.964913, 15.908765], [4.462517, 3.100224, 14.241776], [-0.612781, 10.292595, 17.575754], [5.846689, 1.768304, 15.908765], [-0.612781, 10.292595, 14.241776], [0.310001, 7.095986, 17.575754], [0.771391, 8.960675, 15.908765], [0.310001, 7.095986, 14.241776], [1.232782, 3.899377, 17.575754], [1.694173, 5.764066, 15.908765], [1.232782, 3.899377, 14.241776], [2.155563, 0.702768, 17.575754], [2.616954, 2.567457, 15.908765], [2.155563, 0.702768, 14.241776], [-2.919735, 7.895138, 17.575754], [-2.458344, 9.759827, 15.908765], [-2.919735, 7.895138, 14.241776], [-1.996953, 4.698529, 17.575754], [-1.535563, 6.563218, 15.908765], [-1.996953, 4.698529, 14.241776], [10.921988, 1.50192, 17.575754], [-0.612781, 3.366609, 15.908765], [10.921988, 1.50192, 14.241776], [5.84669, 8.69429, 17.575754], [0.31, 0.17, 15.908765], [5.84669, 8.69429, 14.241776]]}, "relaxed": {"symbols": ["I", "Pb", "I", "I", "Pb", "I", "I", "Pb", "I", "I", "Pb", "I", "I", "Pb", "I", "I", "Pb", "I", "I", "Pb", "I", "Se", "W", "Se", "Se", "W", "Se", "Se", "W", "Se", "Se", "W", "Se", "Se", "W", "Se", "Se", "W", "Se", "Se", "W", "Se", "Se", "W", "Se", "Se", "W", "Se", "Se", "W", "Se", "Se", "W", "Se", "Se", "W", "Se", "Se", "W", "Se"], "cell": [[11.99616, 0.0, 0.0], [-5.99808, 10.388979, 0.0], [0.0, 0.0, 24.780915]], "positions": [[5.090649, 1.049808, 7.023314], [7.666074, 1.542022, 8.928243], [5.971554, 3.518591, 10.84229], [4.261256, 5.496247, 7.019471], [6.813784, 5.990038, 8.941272], [5.063735, 7.958096, 10.81537], [0.828325, 2.52303, 7.037011], [3.399232, 3.033927, 8.929142], [1.683093, 5.036743, 10.816104], [3.391319, 9.974345, 7.014946], [-0.04884, 0.055721, 8.925396], [10.223518, 2.061293, 10.812356], [-0.042736, 6.971407, 6.991034], [2.524838, 7.47976, 8.894734], [0.820135, 9.43976, 10.820305], [8.52658, 4.015447, 7.033483], [-0.894258, 4.519237, 8.917221], [-2.600133, 6.482855, 10.826896], [-4.338133, 8.466478, 7.033846], [-1.743612, 8.949755, 8.905967], [2.55407, 0.535679, 10.789771], [6.790532, 5.46129, 17.747366], [7.253968, 7.331267, 16.103931], [6.792123, 5.473689, 14.434195], [7.712473, 2.272991, 17.747289], [8.174679, 4.134378, 16.088153], [7.715876, 2.265287, 14.434261], [2.633701, 9.457884, 17.747048], [9.09759, 0.936738, 16.100231], [2.646757, 9.464395, 14.434762], [3.558943, 6.263191, 17.7453], [4.023312, 8.129096, 16.0964], [3.562389, 6.266799, 14.431772], [4.49264, 3.074205, 17.755939], [4.945117, 4.934587, 16.090513], [4.469966, 3.065008, 14.446094], [-0.580362, 10.261806, 17.751389], [5.867845, 1.738296, 16.093866], [-0.603502, 10.265416, 14.440131], [0.331772, 7.067316, 17.739689], [0.792818, 8.929973, 16.084144], [0.330009, 7.063107, 14.425432], [1.251282, 3.879304, 17.762156], [1.714688, 5.73298, 16.089157], [1.251186, 3.853817, 14.454265], [2.183161, 0.672373, 17.780438], [2.636976, 2.537867, 16.119528], [2.168441, 0.673746, 14.479082], [-2.893271, 7.85762, 17.756995], [-2.43588, 9.73042, 16.113698], [-2.901774, 7.87682, 14.448193], [-1.982045, 4.67319, 17.749279], [-1.513974, 6.532166, 16.088798], [-1.969917, 4.659833, 14.436887], [10.93308, 1.47404, 17.771433], [-0.593343, 3.334415, 16.110051], [10.955852, 1.462161, 14.466369], [5.863476, 8.651085, 17.767379], [0.331438, 0.138214, 16.131836], [5.87779, 8.676363, 14.46126]]}}, "run_times": ["HSE06 bands of a free sheet in our DFT code, on 12×12 k-points (3 atoms): 80 s on 16 vCPUs (Intel Xeon).", "HSE06 bands of a free sheet with spin–orbit coupling in our DFT code, on 12×12 k-points (3 atoms): 552 s on 16 vCPUs (Intel Xeon).", "r²SCAN bands of a free sheet with spin–orbit coupling in our DFT code, on 24×24 k-points (3 atoms): 36 s on 16 vCPUs (Intel Xeon).", "relaxation in r²SCAN+rVV10, in our DFT code (60 atoms): 88 s on 8 vCPUs (AMD EPYC).", "single point in r²SCAN+rVV10, in our DFT code, 3 runs (21 to 60 atoms): 20 to 82 s each on 8 vCPUs (AMD EPYC, Intel Xeon)."]}